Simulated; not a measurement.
{"formula": "Nb2N", "space_group": "Pnnm", "property": "orbital make-up of the electronic states", "method": {"name": "r²SCAN, with Löwdin's projections of the states", "program": "our DFT code", "known_error": "In our tests on 61 crystals, our DFT code and VASP agreed within 0.05 eV on a centre and 1 point on a share nine times in ten, but another choice of orbitals often changes a share by 10 to 60% of itself, and typically moves a centre by 0.1 eV, or by 0.3 for an early metal's d and 0.7 for a metal's p."}, "notes": ["Our DFT code projects the states on free atoms' orbitals, made orthogonal by Löwdin's method, and our own script averages over energy, so counts and shares are approximate.", "A shell's centre is the mean energy of the middle 80% of its filled states, over all its element's atoms, and its marks are the means around their 10% and 90% points. Its count includes its share of the bonds, so a formally empty shell has one too.", "What a shell has below the lowest energy that is counted, as in the 2s bands of N, O and F, is left out, so its count can be short.", "Energies are from the Fermi level, and states are counted down to −12 eV. A shell may have gaps between its marks, so its centre is a mean and needn't be a level. Weight in a distant band can pull a mark far out, and the centre too.", "Densities of states are of both spins, and are converged to about 5%, except beside narrow peaks and in dips. Those at the Fermi level are averaged over about 0.1 eV, so beside a steep edge they take in its tail.", "The rest of the states lies in shells that aren't named, such as most elements' outer s, or in no orbital, as between the atoms. Most metals' empty p shells aren't projected on, so their neighbours' counts and shares take in part of that weight."], "values": {"filled_shells": {"Nb 4d": {"electrons_per_atom": 3.9, "centre_eV": -2.9, "lower_mark_eV": -6.6, "upper_mark_eV": -0.7}, "N 2p": {"electrons_per_atom": 4.0, "centre_eV": -6.15, "lower_mark_eV": -7.3, "upper_mark_eV": -4.2}}, "states_at_the_fermi_level_per_eV_per_atom": 0.45, "mean_states_per_eV_per_atom_in_ranges_from_the_fermi_level": {"−1.5 to 0 eV": 0.51, "−0.3 to 0 eV": 0.47, "0 to 0.3 eV": 0.46, "0 to 1.5 eV": 0.58}, "shares_at_the_fermi_level_percent": {"Nb 4d": 89, "N 2p": 6, "the rest": 5}, "states_at_the_fermi_level_per_eV_per_atom_of_its_element": {"Nb 4d": 0.6, "N 2p": 0.082}}, "structure": {"cell": {"a": 4.916, "b": 5.42, "c": 3.031}, "sites": [["Nb", "4g", 0.2413, 0.3382, 0], ["N", "2a", 0, 0, 0]], "relaxed_in": "r²SCAN", "starting_structure": "a calculated one from the Open Quantum Materials Database"}, "ground_state": {"method": "r²SCAN", "program": "our DFT code", "energy_above_hull_meV_per_atom": 37, "magnetic_order": "none"}, "notes_on_the_results": {"notes": ["Within 1.5 eV of the Fermi level the density of states, per eV and atom and averaged over about 0.1 eV, is highest (0.80) at −1.35 eV. Within 1.5 eV of the Fermi level it is lowest (0.38) at −0.75 eV.", "The remaining notes are on the crystal's structure and ground state.", "The crystal lies 37 meV per atom above another structure of this formula, one from the Materials Project in space group P-31m."]}, "run_times": {"this_property": ["Our DFT code, r²SCAN single point with density of states (6 atoms, 588 k-points, 3,696-point k-mesh for the density of states): 11 s on 16 vCPUs (AMD EPYC)."]}}